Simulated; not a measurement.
{"formula": "Cs2RbAs", "space_group": "P6_3/mmc", "property": "lattice thermal conductivity", "of": {"temperature_K": 600}, "method": {"name": "the phonons' Boltzmann equation by relaxation times, with three-phonon and isotope scattering, and wave-like tunnelling between branches, on forces from r²SCAN+rVV10", "program": "The DFT code and phono3py 4.13, with our own scripts for the force constants", "known_error": "In our tests near 300 K, some in PBEsol, crystals that were too anharmonic for this method or had imaginary modes came out at 0.3 to 4 times the measured value."}, "notes": ["The crystal is taken as perfectly ordered, and any mixing of its elements on one kind of site, as in a solid solution, would usually lower the conductivity, and greatly if their masses differ widely."], "caution": "Some of these results are doubtful; see the notes after them.", "structure": {"cell": {"a": 6.056, "c": 11.28}, "sites": [["Cs", "4f", "1/3", "2/3", 0.5828], ["Rb", "2b", 0, 0, 0.25], ["As", "2c", "1/3", "2/3", 0.25]], "relaxed_in": "r²SCAN+rVV10", "starting_structure": "a calculated one, made by putting other elements into a structure from the Materials Project or the Crystallography Open Database and relaxing it with the learned potential PET-OMat"}, "values": {"conductivity_W_per_m_K": null}, "ground_state": {"method": "r²SCAN+rVV10", "program": "dft", "energy_above_hull_meV_per_atom": 0, "magnetic_order": "none"}, "notes_on_the_results": {"notes": ["The conductivity isn't settled, since the fitted force constants give imaginary phonons, among them one of 5i cm⁻¹ at K (in the Brillouin zone of P6_3/mmc), with 61% of its kinetic energy on Cs and 39% on Rb, which may be the fit's error or a real instability.", "With the imaginary modes simply left out, phono3py gives 0.28 W/(m K) at 600 K, as a mean over directions, with principal values from 0.27 to 0.31. That is by relaxation times and tunnelling, and without four-phonon scattering. It may be far off, and counts as no value. In our test in DFT, five real crystals with modes of up to 110i cm⁻¹ came out at 0.3 to 1.9 times their measured conductivities.", "A separate calculation of its harmonic spectrum, by frozen waves, found no imaginary mode at its own wavevectors.", "The remaining notes are on the crystal's structure and ground state.", "In r²SCAN+rVV10, a gap as narrow as this crystal's is often half the real one, or less."]}, "run_times": {"this_property": ["Drawing of randomly displaced supercells: 1 s on 4 vCPUs (Intel Xeon).", "r²SCAN+rVV10 single point, 82 runs: from 10 s (40 atoms, 8 k-points) to 2.5 min (40 atoms, 36 k-points) on 16 vCPUs, summing to 50 min.", "phono3py, harmonic phonons, after a fit of force constants to given forces (8 atoms, 1,183 q-points): 8 s on 16 vCPUs (Intel Xeon).", "phono3py, phonon Boltzmann transport by relaxation times with three-phonon scattering, after a fit of force constants to given forces (8 atoms, 1,183 q-points): 49 s on 16 vCPUs (Intel Xeon).", "Together these used 14 vCPU-hours."]}}